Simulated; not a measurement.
{"formula": "RaNiIO6", "space_group": "P312", "property": "band gap and magnetic moments under pressure", "method": {"name": "r²SCAN, from cells of slightly less and more volume with the shape and atoms relaxed, at 0 K", "program": "dft", "known_error": "In our tests of r²SCAN on nine mostly stiff crystals without moments, the gap's dE/d ln V was on average 1.0 eV from the measured one and its dE/dP 7 meV per GPa, though a soft crystal's error per GPa can be many times that, and those tests say nothing of a magnet's slopes."}, "notes": ["The slopes leave out spin–orbit coupling, which can change them.", "The remaining notes are on the crystal's structure and ground state.", "Nearly all the compounds of Ra from which the hull is built are copies of like elements' compounds, so a missing competing phase is likelier than usual.", "r²SCAN can choose the wrong magnetic order, or give one to a crystal that really has none."], "caution": "Some of these results are doubtful; see the notes after them.", "values": {"gap_slope_with_pressure_meV_per_GPa": 0.1, "gap_slope_with_log_volume_eV": 0.0, "least_direct_gap_slope_with_log_volume_eV": -0.05, "log_moment_slope_with_log_volume": 0.42, "hydrostatic_bulk_modulus_GPa": 92.5}, "structure": {"cell": {"a": 5.124, "c": 6.008}, "sites": [["Ra", "1a", 0, 0, 0], ["Ni", "1d", "1/3", "2/3", 0.5], ["I", "1f", "2/3", "1/3", 0.5], ["O", "6l", 0.3882, 0.0103, 0.6796]], "relaxed_in": "r²SCAN", "starting_structure": "a calculated one, made by putting other elements into a structure from the Materials Project or the Crystallography Open Database, with its cell estimated from like compounds, by learned potentials and a fit to DFT's volumes"}, "ground_state": {"method": "r²SCAN", "program": "dft", "energy_above_hull_meV_per_atom": 0, "band_gap_eV": 0.67, "band_gap_with_spin_orbit_eV": 0.66, "magnetic_order": "ferromagnetic", "kind_of_order_is_decided_in_this_method": false}, "notes_on_the_results": {"notes": ["With 2% less and more volume (steps of 0.02 in ln V), and the shape and atoms relaxed, in the same magnetic order, the pressure changes by +1.94 and −1.76 GPa, which is a bulk modulus of 92.5 GPa. Each 1% of volume changes a by 0.26% and c by 0.47%.", "The r²SCAN gap changes by 0 meV when squeezed and by 0 meV when stretched, so dE/d ln V is 0.00 eV and dE/dP is 0.1 meV per GPa.", "The least direct gap changes by +1 meV when squeezed and by −1 meV when stretched, so its dE/d ln V is −0.05 eV and its dE/dP is 0.6 meV per GPa.", "The integral of the spin density's size, which is 0.14 μB per atom, changes by −0.82% when squeezed and by +0.88% when stretched, so d ln m/d ln V is 0.42. The net moment doesn't change.", "A slope of under 1 eV in the volume is within the method's error, so even its sign is unsure.", "The remaining notes are on the crystal's structure and ground state.", "The magnetic order is undecided, since the lowest states are too close to rank with confidence.", "A distortion to a lower symmetry strains the crystal by up to 2.2% and shifts atoms by up to 0.10 Å, which is averaged out in the structure that is given.", "Without a U, the gap in r²SCAN of a compound with moments on an open d shell can be several times too narrow."]}, "run_times": {"this_property": ["r²SCAN relaxation in a fixed cell, 7 runs (9 atoms, 294 k-points, spin-polarised): from 34 s (2 steps) to 7.3 min (6 steps) on 16 vCPUs, summing to 20 min.", "r²SCAN single point with band energies, 3 runs (9 atoms, 294 k-points, bands at 63 k-points, spin-polarised): 28 to 48 s each on 16 vCPUs (Intel Xeon), summing to 2.0 min.", "Together these used 5.8 vCPU-hours."]}}